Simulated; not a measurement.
{"formula": "HgAl2Se4", "space_group": "Fd-3m", "property": "band gap", "method": {"name": "HSE06, without phonons or spin–orbit coupling, but for the values that name the coupling", "program": "dft", "known_error": "In our tests on 150 semiconductors to which it gave 1 to 4 eV, HSE06 missed the measured gap by 0.3 eV on average, and was up to about 1 eV too narrow in ionic ones."}, "notes": ["HSE06's band edges were sought on its k-mesh, at points where the ground state's bands lie at or near their edges, and where its own levels pointed to a narrower gap. So a place that symmetry doesn't fix is usually taken from those bands, and is only rough.", "The change that spin–orbit coupling makes to the gap is from HSE06 made self-consistent with it.", "In our tests on 16 gaps under 4 eV, HSE06 with the coupling was 0.2 eV narrower than measured on average, and it can be 1 eV narrower in an ionic crystal.", "Coordinates of k are in the reciprocal axes of the conventional cell.", "The remaining notes are on the crystal's structure and ground state.", "A real form can lie above another if it is made at high pressure or temperature. DFT can also misrank two forms, as r²SCAN puts rutile above anatase, and hcp Co above bcc."], "caution": "The crystal's structure or ground state is in some doubt; see the notes after the results.", "structure": {"origin_choice": 2, "cell": {"a": 10.89}, "sites": [["Hg", "8a", 0.125, 0.125, 0.125], ["Al", "16d", 0.5, 0.5, 0.5], ["Se", "32e", 0.2642, 0.2642, 0.2642]], "relaxed_in": "r²SCAN", "starting_structure": "a calculated one from the Materials Project"}, "values": {"band_gap_eV": 1.37, "gap_type": "indirect, but nearly direct", "valence_top_at": "near k = (0.29, 0.29, 0)", "conduction_bottom_at": "Γ", "least_direct_gap_eV": 1.4, "least_direct_gap_at": "Γ", "band_gap_with_spin_orbit_eV": 1.26, "gap_type_with_spin_orbit": "direct, or nearly so", "least_direct_gap_with_spin_orbit_eV": 1.26}, "ground_state": {"method": "r²SCAN", "program": "dft", "energy_above_hull_meV_per_atom": 55, "band_gap_eV": 0.93, "band_gap_with_spin_orbit_eV": 0.83, "magnetic_order": "none"}, "notes_on_the_results": {"notes": ["At their nearest, the two edges' k-points lie 0.23 Å⁻¹ apart.", "The remaining notes are on the crystal's structure and ground state.", "The crystal lies 55 meV per atom above another structure of this formula, a measured one (COD 1537368) in space group I-4."]}, "run_times": {"this_property": ["HSE06 single point with band energies, 2 runs (14 atoms, bands at 1 k-point): 13 s (16 k-points) and 28 s (4×4×4 k-mesh) on 16 vCPUs.", "HSE06+SOC single point with band energies (14 atoms, 16 k-points, bands at 1 k-point): 37 s on 32 vCPUs (AMD EPYC).", "Together these used 31 vCPU-minutes."]}}